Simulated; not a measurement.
{"formula": "Mn2Fe3Nb(PO4)6", "space_group": "R3", "property": "band gap", "method": {"name": "HSE06, without phonons or spin–orbit coupling", "program": "dft", "known_error": "In our tests on 44 magnetic insulators of 3d metals, HSE06 missed the measured gap, mostly an edge of absorption, by 0.7 eV on average, and was usually too wide."}, "notes": ["Excitations within a partly filled d shell can absorb light far below this gap.", "The remaining notes are on the crystal's structure and ground state.", "r²SCAN+U can choose the wrong magnetic order, or give one to a crystal that really has none."], "values": {"band_gap_eV": 3.42, "gap_type": "direct", "valence_top_at": "Γ", "conduction_bottom_at": "Γ", "least_direct_gap_eV": 3.42, "sizes_of_the_largest_moments_within_atomic_spheres_μB": {"Mn": 4.36, "Fe": 4.07}}, "structure": {"cell": {"a": 8.616, "c": 21.07}, "sites": [["Mn", "3a", 0, 0, -0.0003], ["Mn", "3a", 0, 0, 0.4959], ["Fe", "3a", 0, 0, 0.1423], ["Fe", "3a", 0, 0, 0.3503], ["Fe", "3a", 0, 0, 0.6398], ["Nb", "3a", 0, 0, 0.8508], ["P", "9b", 0.0035, 0.7105, 0.2457], ["P", "9b", 0.0362, 0.369, 0.4093], ["O", "9b", 0.0073, 0.1917, 0.8026], ["O", "9b", 0.0116, 0.8307, 0.9154], ["O", "9b", 0.0249, 0.1877, 0.4189], ["O", "9b", 0.1394, 0.6729, 0.9729], ["O", "9b", 0.1378, 0.4693, 0.351], ["O", "9b", 0.1427, 0.6751, 0.8525], ["O", "9b", 0.166, 0.4839, 0.7403], ["O", "9b", 0.1695, 0.6893, 0.24]], "relaxed_in": "r²SCAN+U (U = 1.7 eV on Mn and 2.5 eV on Fe)", "starting_structure": "a calculated one from the Materials Project"}, "ground_state": {"method": "r²SCAN+U", "program": "dft", "energy_above_hull_meV_per_atom": 7, "band_gap_eV": 2.42, "magnetic_order": "ferrimagnetic"}, "notes_on_the_results": {"notes": ["Both edges belong to the minority spin."]}, "run_times": {"this_property": ["HSE06 single point with band energies (36 atoms, 16 k-points, bands at 2 k-points, spin-polarised): 94 s on 16 vCPUs (AMD EPYC)."]}}